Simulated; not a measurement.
{"formula": "Rb2ZnSiTe4", "space_group": "I-42m", "property": "relaxed structure and formation energy", "method": {"name": "r²SCAN+rVV10", "program": "dft"}, "notes": ["A learned potential took the relaxation's first steps, and DFT finished it. No distortion of lower symmetry was looked for, except any that an order of spins or orbitals brings, so the crystal may be unstable against one.", "The values with spin–orbit coupling rest on a further run, with no atom moved. All the others leave it out.", "The hull is built from a list of measured and predicted phases of these elements, in the same method. Most of those were relaxed by a learned potential and then loosely by DFT, which in a few left the potential's cell as it was.", "The formation energy is relative to bcc Rb, hcp Zn, diamond Si and trigonal Te.", "Our list of phases has no other structure of this formula, so none was compared.", "The gap in r²SCAN+rVV10 is typically 20 to 30% too narrow, by our tests.", "With spin–orbit coupling a gap in r²SCAN+rVV10 is usually too narrow, so it needn't be nearer the real one than the gap without."], "values": {"formation_energy_eV_per_atom": -0.742, "energy_above_hull_meV_per_atom": 0, "cohesive_energy_eV_per_atom": 3.01, "band_gap_eV": 1.33, "gap_is_direct": false, "least_direct_gap_eV": 1.54, "density_g_per_cm3": 4.86, "volume_Å3_per_atom": 33.11, "magnetic_order": "none", "formation_energy_with_spin_orbit_eV_per_atom": -0.736, "band_gap_with_spin_orbit_eV": 1.09, "least_direct_gap_with_spin_orbit_eV": 1.53, "dimensions_of_bonding": 3, "is_polar": false, "nearest_neighbours_Å": {"Si–Te": 2.54, "Zn–Te": 2.69, "Rb–Rb": 3.48}, "neighbours": {"Rb": "2 Rb at 3.48 Å and 8 Te (4 at 3.67 and 4 at 3.77 Å)", "Zn": "4 Te at 2.69 Å [ZnTe₄ tetrahedron, angles 93 to 118°]", "Si": "4 Te at 2.54 Å [SiTe₄ tetrahedron, angles 100 to 114°]", "Te": "1 Si at 2.54 Å, 1 Zn at 2.69 Å (Si–Te–Zn 83°) and 4 Rb (2 at 3.67 and 2 at 3.77 Å)"}, "shortest_distances_of_other_pairs_Å": {"Zn–Si": 3.48}, "lowest_mixture_of_other_formulas": [{"formula": "Rb3SiTe3", "space_group": "C2/m", "share_of_atoms": 0.35, "formation_energy_eV_per_atom": -0.982, "structure_is_by_analogy": true}, {"formula": "ZnTe", "space_group": "F-43m", "share_of_atoms": 0.25, "formation_energy_eV_per_atom": -0.534, "structure_is_from": "the Materials Project"}, {"formula": "Rb2Si2Te5", "space_group": "C2/c", "share_of_atoms": 0.225, "formation_energy_eV_per_atom": -0.585, "structure_is_by_analogy": true}, {"formula": "Rb2SiTe4", "space_group": "P2_1/c", "share_of_atoms": 0.175, "formation_energy_eV_per_atom": -0.715, "structure_is_by_analogy": true}], "energy_above_that_mixture_meV_per_atom": -8}, "structure": {"cell": {"a": 8.723, "c": 6.962}, "sites": [["Rb", "4c", 0, 0.5, 0], ["Zn", "2a", 0, 0, 0], ["Si", "2b", 0, 0, 0.5], ["Te", "8i", 0.1582, 0.1582, 0.266]], "relaxed_in": "r²SCAN+rVV10", "before_relaxation": {"source": "a guess, made by putting other elements into a structure that a learned potential had relaxed, and scaling its cell", "space_group": "I-42m", "cell": {"a": 8.935, "c": 7.129}, "sites": [["Rb", "4c", 0, 0.5, 0], ["Zn", "2a", 0, 0, 0], ["Si", "2b", 0, 0, 0.5], ["Te", "8i", 0.1574, 0.1574, 0.259]]}}, "notes_on_the_results": {"notes": ["Through its 4 Te, Zn shares edges with 2 Si. Through its 4 Te, Si shares edges with 2 Zn. That count leaves out Rb.", "No moments survive from a start with parallel spins.", "The band gap is indirect, from a point near k = (0.11, 0.11, 0) to the zone-boundary point k = (1, 0, 0). The least direct gap lies at the zone-boundary point k = (1, 0, 0). Here k is in the reciprocal axes of the conventional cell."], "on_the_method": {"known_error": "On compounds with a large volume per atom in our tests, it missed measured formation enthalpies by 0.06 eV per atom and volumes by 1.7% on average. Its competing phases and elements may have used any of our builds. Put on one zero, their energies agreed within 0.13 meV per atom in nine of ten, but about one magnetic run in fifty ended in another state."}}, "run_times": {"relaxation_and_ground_state": ["The learned potential PET-MAD, first guess at the structure, which DFT may not use (8 atoms): 15 s on 4 vCPUs (AMD EPYC).", "r²SCAN+rVV10 single point, 3 runs (8 atoms): from 13 s (3×3×3 k-mesh) to 22 s (192 k-points) on 4 vCPUs (Intel Xeon), summing to 55 s.", "r²SCAN+rVV10 relaxation (8 atoms, 32 k-points, 5 steps): 17 s on 4 vCPUs (Intel Xeon).", "r²SCAN+rVV10 single point with band energies, 3 runs (8 atoms, 32 k-points): from 15 s (bands at 8 k-points) to 26 s (bands at 36 k-points) on 4 vCPUs (Intel Xeon), summing to 60 s.", "r²SCAN+rVV10+SOC single point with band energies, 2 runs (8 atoms, 3×3×3 k-mesh): 7 s (bands at 9 k-points) and 21 s (with a search for the band edges over many further k-points) on 16 vCPUs.", "Together these used 17 vCPU-minutes."]}}